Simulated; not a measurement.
{"formula": "Ba2YCu4O8", "space_group": "Cmmm", "property": "relaxed structure and ground state", "method": {"name": "LDA", "program": "dft", "in_general": "The crystal is relaxed with density functional theory in a plane-wave PAW code, using LDA, the local density approximation, with spin. DFT starts from a learned potential's guess (PET-MAD or PET-OMat) where that lies near the starting structure, and from the starting structure too where the guess goes far. A few collinear magnetic orders are tried wherever a moment survives, and the relaxation keeps the starting symmetry unless such an order lowers it. All this is at 0 K, for perfectly ordered crystals, without zero-point energy, spin–orbit coupling, a Hubbard U or long-range dispersion forces.", "caveats": ["Its PAW files were made for PBE, and in tests two programs' LDA formation energies typically differed by 0.01 eV per atom, and by 0.02 in oxides."]}, "values": {"volume_Å3_per_atom": 12.68, "density_g_per_cm3": 6.51, "formation_energy_eV_per_atom": -1.979, "band_gap_eV": 0.0, "magnetic_order": "none"}, "structure": {"cell": {"a": 3.794, "b": 26.434, "c": 3.793}, "sites": [["Ba", "4i", 0, 0.1355, 0], ["Y", "2a", 0, 0, 0], ["Cu", "4j", 0, 0.2878, 0.5], ["Cu", "4j", 0, 0.4375, 0.5], ["O", "4i", 0, 0.4466, 0], ["O", "4j", 0, 0.0528, 0.5], ["O", "4j", 0, 0.2177, 0.5], ["O", "4j", 0, 0.356, 0.5]], "relaxed_in": "LDA", "starting_structure": "a measured one from the Crystallography Open Database", "before_relaxation": {"space_group": "Cmmm", "cell": {"a": 3.871, "b": 27.231, "c": 3.84}, "sites": [["Ba", "4i", 0, 0.135, 0], ["Y", "2a", 0, 0, 0], ["Cu", "4j", 0, 0.287, 0.5], ["Cu", "4j", 0, 0.4386, 0.5], ["O", "4i", 0, 0.4475, 0], ["O", "4j", 0, 0.0521, 0.5], ["O", "4j", 0, 0.2182, 0.5], ["O", "4j", 0, 0.3544, 0.5]]}}, "measured": ["Measured at 295 K: a = 3.871 Å, b = 27.231 Å and c = 3.840 Å (Lightfoot et al., Acta Crystallographica C, 1991; COD 1000031). The relaxed volume is 6.0% smaller. In the measured cell, the relaxed fractional coordinates put every atom within 0.05 Å of its measured place."], "notes_on_the_results": {"notes": ["Relaxed Ba₂YCu₄O₈: space group Cmmm, 15 atoms in the primitive cell, 12.68 Å³ per atom, 6.51 g/cm³", "Neighbours: Ba has 10 O (4 at 2.69, 4 at 2.88 and 2 at 2.89 Å). Y has 8 O (4 at 2.35 and 4 at 2.36 Å) [YO₈ cube]. Cu1 has 4 O (1 at 1.80, 1 at 1.85 and 2 at 1.90 Å) [CuO₄ square, angles 86 to 94°]. Cu2 has 5 O (4 at 1.91 and 1 at 2.15 Å) [CuO₅ square pyramid]. O1 and O2 have 2 Cu at 1.91 Å (165° apart), 2 Y at 2.35 to 2.36 Å and 2 Ba at 2.88 to 2.89 Å. O3 has 3 Cu (1 at 1.85 and 2 at 1.90 Å) and 2 Ba at 2.88 Å. O4 has 2 Cu at 1.80 and 2.15 Å (180° apart) and 4 Ba at 2.69 Å. The shortest Cu–Cu distance is 2.75 Å, Y–Cu 3.15 Å, Ba–Cu 3.30 Å, Ba–Y 3.58 Å, Ba–Ba 3.79 Å and Y–Y 3.79 Å.", "Formation energy: −1.979 eV per atom, from bcc Ba (space group Im-3m), hcp Y (space group P6_3/mmc), fcc Cu (space group Fm-3m) and O₂ molecules.", "Magnetism: no moments. No lower state came from starting with parallel or opposed spins.", "Band gap (LDA): none, so it is a metal. The density of states at the Fermi level, averaged over about 0.1 eV, is 0.23 per eV per atom."]}, "run_times": {"this_calculation": ["LDA single point, 16 runs: from 8 s (15 atoms, 112 k-points, light settings) to 34 s (30 atoms, 60 k-points, spin-polarised, light settings) on 4 vCPUs, summing to 4.8 min.", "LDA single point, 4 runs (30 atoms, spin-polarised, light settings): from 13 s to 18 s (both of those: 98 k-points) on 16 vCPUs, summing to 64 s.", "LDA relaxation (15 atoms, 196 k-points, 6 steps): 12 s on 16 vCPUs (Intel Xeon).", "LDA single point with band energies (15 atoms, 256 k-points, bands at 206 k-points): 19 s on 16 vCPUs (Intel Xeon).", "Together these used 44 vCPU-minutes."]}}